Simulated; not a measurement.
{"series": "Permittivity and gap: a (hkl) superlattice of rutile TiO₂ and SnO₂, with 2 and 1 planes of cations in turn, stress-free", "what_changes": "the layers' plane", "about": "These values are gathered from the members' own records, and the series may have further members that aren't given here. A pair of members is compared in the methods that have both. The methods disagree on it if two put it in opposite orders, each by more than any stated margin, and it's otherwise too close to tell if one is within that margin. Signs are counted likewise. A percentage is null where the mean size is within the margin. Agreement between methods doesn't show that they're right.", "quantities": [{"quantity": "1000 over the static permittivity normal to the layers", "methods_and_checks": ["DFT in VASP at 0 K, in small ordered cells, from structures that the learned potential PET-MAD proposed. Each functional has its own relaxations. A ferroelectric cell's permittivity is that of one frozen domain. So a dopant or strain that makes it more polar can lower it here, and yet raise it at room temperature, by bringing the Curie point nearer. No such permittivity has a check against measurements. Of the checks against measurements that bear on such cells, r²SCAN+rVV10 passed 1 and missed 2, as the members' records say. None was of a superlattice. Undoped rutile TiO₂ is much too soft here. Its permittivity in r²SCAN+rVV10 is about 270 along a and 440 along c, against a measured 90 and 167 at room temperature, and 115 and 251 at 4 K (Samara and Peercy). So it probably turns polar too readily with strain or dopants. In PBEsol even the stress-free crystal distorts, by its vibration at (½, ½, ¼), which the real one doesn't."], "members": [{"member": "(001)", "note": "Its own record lists a doubt.", "r²SCAN+rVV10": 21.5, "PBEsol": 21.1, "LDA": 20.8}, {"member": "(100)", "note": "By formal charges, its ions' shifts give a polarisation in µC/cm² of 10.5 in r²SCAN+rVV10, 16 in PBEsol and 6.6 in the LDA. Its own record lists a doubt.", "r²SCAN+rVV10": 32.7, "PBEsol": 32.1, "LDA": 31.9}, {"member": "(101)", "note": "Its own record lists a doubt.", "r²SCAN+rVV10": 32.6, "PBEsol": 31.4, "LDA": 32.0}, {"member": "(110)", "note": "Its own record lists a doubt.", "r²SCAN+rVV10": 30.4, "PBEsol": 27.7, "LDA": 29.2}], "agreement": {"margin": 0.5, "all methods": {"on_each_member's_sign": {"agree": 4, "disagree": 0}, "on_each_pair's_order": {"agree": 5, "disagree": 0, "too_close_to_tell": 1}}, "PBEsol against r²SCAN+rVV10": {"on_each_member's_sign": {"agree": 4, "disagree": 0}, "on_each_pair's_order": {"agree": 5, "disagree": 0, "too_close_to_tell": 1}, "mean_difference": -1.23, "mean_absolute_difference_as_percent_of_the_mean_size": 4.2, "mean_absolute_difference_in_changes_between_members_as_percent_of_their_mean_size": 20.9}, "LDA against r²SCAN+rVV10": {"on_each_member's_sign": {"agree": 4, "disagree": 0}, "on_each_pair's_order": {"agree": 5, "disagree": 0, "too_close_to_tell": 1}, "mean_difference": -0.825, "mean_absolute_difference_as_percent_of_the_mean_size": 2.8, "mean_absolute_difference_in_changes_between_members_as_percent_of_their_mean_size": 5.3}}}, {"quantity": "1000 over the mean static permittivity", "methods_and_checks": ["DFT in VASP at 0 K, in small ordered cells, from structures that the learned potential PET-MAD proposed. Each functional has its own relaxations. A ferroelectric cell's permittivity is that of one frozen domain. So a dopant or strain that makes it more polar can lower it here, and yet raise it at room temperature, by bringing the Curie point nearer. No such permittivity has a check against measurements. Of the checks against measurements that bear on such cells, r²SCAN+rVV10 passed 1 and missed 2, as the members' records say. None was of a superlattice. Undoped rutile TiO₂ is much too soft here. Its permittivity in r²SCAN+rVV10 is about 270 along a and 440 along c, against a measured 90 and 167 at room temperature, and 115 and 251 at 4 K (Samara and Peercy). So it probably turns polar too readily with strain or dopants. In PBEsol even the stress-free crystal distorts, by its vibration at (½, ½, ¼), which the real one doesn't."], "members": [{"member": "(001)", "note": "Its own record lists a doubt.", "r²SCAN+rVV10": 18.4, "PBEsol": 19.1, "LDA": 17.0}, {"member": "(100)", "note": "By formal charges, its ions' shifts give a polarisation in µC/cm² of 10.5 in r²SCAN+rVV10, 16 in PBEsol and 6.6 in the LDA. Its own record lists a doubt.", "r²SCAN+rVV10": 11.2, "PBEsol": 18.9, "LDA": 4.9}, {"member": "(101)", "note": "Its own record lists a doubt.", "r²SCAN+rVV10": 24.6, "PBEsol": 26.8, "LDA": 22.2}, {"member": "(110)", "note": "Its own record lists a doubt.", "r²SCAN+rVV10": 6.9, "PBEsol": 7.1, "LDA": 6.2}], "agreement": {"margin": 0.4, "all methods": {"on_each_member's_sign": {"agree": 4, "disagree": 0}, "on_each_pair's_order": {"agree": 4, "disagree": 1, "too_close_to_tell": 1}}, "PBEsol against r²SCAN+rVV10": {"on_each_member's_sign": {"agree": 4, "disagree": 0}, "on_each_pair's_order": {"agree": 5, "disagree": 0, "too_close_to_tell": 1}, "mean_difference": 2.7, "mean_absolute_difference_as_percent_of_the_mean_size": 17.7, "mean_absolute_difference_in_changes_between_members_as_percent_of_their_mean_size": 39.8}, "LDA against r²SCAN+rVV10": {"on_each_member's_sign": {"agree": 4, "disagree": 0}, "on_each_pair's_order": {"agree": 5, "disagree": 1}, "mean_difference": -2.7, "mean_absolute_difference_as_percent_of_the_mean_size": 17.7, "mean_absolute_difference_in_changes_between_members_as_percent_of_their_mean_size": 29.5}}}, {"quantity": "the permittivity between fields of ±1 MV/cm normal to the layers", "methods_and_checks": ["DFT in VASP at 0 K, in small ordered cells, from structures that the learned potential PET-MAD proposed. Each functional has its own relaxations. Of the checks against measurements that bear on such cells, r²SCAN+rVV10 passed none and missed 1, as the members' records say. None was of a superlattice."], "members": [{"member": "(001)", "note": "Its own record lists a doubt.", "r²SCAN+rVV10": 46.5, "PBEsol": 47.3, "LDA": 48.1}, {"member": "(100)", "note": "Its own record lists a doubt.", "r²SCAN+rVV10": 30.5, "PBEsol": 31.2, "LDA": 31.3}, {"member": "(101)", "note": "Its own record lists a doubt.", "r²SCAN+rVV10": 30.6, "PBEsol": 31.8, "LDA": 31.2}, {"member": "(110)", "note": "Its own record lists a doubt.", "r²SCAN+rVV10": 32.9, "PBEsol": 36.2, "LDA": 34.2}], "agreement": {"margin": 1.4, "all methods": {"on_each_member's_sign": {"agree": 4, "disagree": 0}, "on_each_pair's_order": {"agree": 5, "disagree": 0, "too_close_to_tell": 1}}, "PBEsol against r²SCAN+rVV10": {"on_each_member's_sign": {"agree": 4, "disagree": 0}, "on_each_pair's_order": {"agree": 5, "disagree": 0, "too_close_to_tell": 1}, "mean_difference": 1.5, "mean_absolute_difference_as_percent_of_the_mean_size": 4.3, "mean_absolute_difference_in_changes_between_members_as_percent_of_their_mean_size": 16.3}, "LDA against r²SCAN+rVV10": {"on_each_member's_sign": {"agree": 4, "disagree": 0}, "on_each_pair's_order": {"agree": 5, "disagree": 0, "too_close_to_tell": 1}, "mean_difference": 1.08, "mean_absolute_difference_as_percent_of_the_mean_size": 3.1, "mean_absolute_difference_in_changes_between_members_as_percent_of_their_mean_size": 7.0}}}, {"quantity": "the gap, in eV", "methods_and_checks": ["DFT in VASP at 0 K, in small ordered cells, from structures that the learned potential PET-MAD proposed. Each functional has its own relaxations, but for the hybrids and any G₀W₀, which are on the r²SCAN+rVV10 structures. Of the checks against measurements that bear on such cells, HSE06 passed 1 and missed none, as the members' records say. None was of a superlattice."], "members": [{"member": "(001)", "note": "Its own record lists a doubt.", "r²SCAN+rVV10": 2.09, "PBEsol": 1.63, "LDA": 1.53, "HSE06": 3.33, "dielectric-dependent hybrid": 3.13}, {"member": "(100)", "note": "Its own record lists a doubt.", "r²SCAN+rVV10": 2.37, "PBEsol": 2.07, "LDA": 1.92, "HSE06": 3.6, "dielectric-dependent hybrid": 3.46}, {"member": "(101)", "note": "Its own record lists a doubt.", "r²SCAN+rVV10": 2.59, "PBEsol": 2.2, "LDA": 2.11, "HSE06": 3.85, "dielectric-dependent hybrid": 3.76}, {"member": "(110)", "note": "Its own record lists a doubt.", "r²SCAN+rVV10": 2.49, "PBEsol": 2.05, "LDA": 2.06, "HSE06": 3.73, "dielectric-dependent hybrid": 3.64}], "agreement": {"margin": 0.02, "all methods": {"on_each_member's_sign": {"agree": 4, "disagree": 0}, "on_each_pair's_order": {"agree": 5, "disagree": 0, "too_close_to_tell": 1}}, "PBEsol against r²SCAN+rVV10": {"on_each_member's_sign": {"agree": 4, "disagree": 0}, "on_each_pair's_order": {"agree": 5, "disagree": 0, "too_close_to_tell": 1}, "mean_difference": -0.398, "mean_absolute_difference_as_percent_of_the_mean_size": 16.7, "mean_absolute_difference_in_changes_between_members_as_percent_of_their_mean_size": 32.7}, "LDA against r²SCAN+rVV10": {"on_each_member's_sign": {"agree": 4, "disagree": 0}, "on_each_pair's_order": {"agree": 6, "disagree": 0}, "mean_difference": -0.48, "mean_absolute_difference_as_percent_of_the_mean_size": 20.1, "mean_absolute_difference_in_changes_between_members_as_percent_of_their_mean_size": 25.9}, "HSE06 against r²SCAN+rVV10": {"on_each_member's_sign": {"agree": 4, "disagree": 0}, "on_each_pair's_order": {"agree": 6, "disagree": 0}, "mean_difference": 1.24, "mean_absolute_difference_as_percent_of_the_mean_size": 52.1, "mean_absolute_difference_in_changes_between_members_as_percent_of_their_mean_size": 5.6}, "dielectric-dependent hybrid against r²SCAN+rVV10": {"on_each_member's_sign": {"agree": 4, "disagree": 0}, "on_each_pair's_order": {"agree": 6, "disagree": 0}, "mean_difference": 1.11, "mean_absolute_difference_as_percent_of_the_mean_size": 46.6, "mean_absolute_difference_in_changes_between_members_as_percent_of_their_mean_size": 27.8}}}]}